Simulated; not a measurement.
{"reaction": "Ti(NEt2)4 → TiH(NEt2)3 + EtN=CHMe", "what": "β-Hydride elimination from NEt2 in tetrakis(diethylamido)titanium, in the gas", "ligands": {"NEt2": "diethylamido"}, "about": "Each species is calculated as one uncharged molecule in vacuum, in its lowest form found, whatever its form in a real solid, liquid or vapour. Molecules are chosen to fill series, and some have never been made.", "series": ["β-Hydride elimination from NEt2 in M(NEt2)4, in the gas", "β-Hydride elimination from X in TiX4, in the gas", "β-Hydride elimination from NEt2 in Ti(NEt2)Z3, in the gas"], "method": {"program": "The DFT code, in Gaussian basis sets, with all electrons and scalar relativity (X2C).", "structures": "Shapes, conformers and spins were searched with the learned potential OrbMol-v2. The lowest few of each spin were then relaxed in PBE0-D3(BJ), which also gave the harmonic vibrations. That used x2c-TZVPPall on C and H, and the energies' basis on other atoms.", "energies": "Single points on those structures, each with a search for lower electronic states, in x2c-TZVPPall (quadruple zeta from K on) with added diffuse functions, and with no counterpoise correction. Open shells are unrestricted, and so is a singlet where that lowers it. Each species has the spin that is lowest in ωB97M-V, which is the main method. ωB97M(2) is a double hybrid.", "thermal_terms": "An ideal gas at 1 bar, of rigid rotors with PBE0-D3(BJ)'s unscaled harmonic vibrations. The entropy of modes under about 100 cm⁻¹ is damped by Grimme's formula. Only one conformer counts, so entropies and free energies of floppy molecules are rough. All the methods share these terms, and the spin–orbit shift.", "charges_and_bond_orders": "Intrinsic charges and spin populations come from the DFT code's own form of intrinsic atomic orbitals, and bond orders are Wiberg–Mayer indices in similar orbitals.", "spin_orbit_coupling": "Only degenerate radicals' first-order lowering is counted, from their PBE0 orbitals, or for a free atom from the DFT code's built-in PBE atom."}, "check_against_measurements": "This kind of step is unchecked, as the check had no such case. On 16 measured enthalpies of reductive elimination (of H2, CH4, SiH4 or a halogen, mostly from groups 13 and 14), ωB97M-V is off by a mean of 11 kJ/mol (3.7%), and passes the marks that were set beforehand.", "check_of_the_search": "Of 139 random reactions that were searched again, with 2.5 times the effort and other random starts, 0 of 263 species and 2 of 32 saddles came out over 4 kJ/mol lower. The largest fall in a barrier was 41 kJ/mol (13%). The reaction enthalpies moved by a mean of 0.1 kJ/mol (0.04%). That leaves out 1 whose repeat hadn't ended.", "products_less_reactants": {"enthalpy_at_298_K_kJ_per_mol": {"ωB97M-V": 156.6, "PBE0-D3(BJ)": 167.7, "r²SCAN-D4": 162.6, "ωB97M(2)": 160.6}, "agreement": "The 4 values agree on its sign. They span 11 kJ/mol, or 7% of ωB97M-V's.", "its_parts_kJ_per_mol": {"ωB97M-V electronic energy": 176.6, "spin–orbit shift": 0.0, "PBE0-D3(BJ) zero-point energy": -21.2, "heating to 298 K": 1.2}, "PBE0-D3(BJ)_entropy_at_298_K_J_per_mol_K": 198, "ωB97M-V_Gibbs_energy_at_1_bar_kJ_per_mol": {"298 K": 98, "500 K": 56, "700 K": 15}, "D3(BJ)_dispersion's_part_of_PBE0's_value_kJ_per_mol": 40.2}, "barrier": {"path": "One step, in the reactant's spin, in which a hydrogen moves from the ligand's β carbon to the centre, through a four-membered ring. No other mechanism was searched, and one may be faster.", "search": "It's the lowest found in 48 tries with the learned potential OrbMol-v2, refined in PBE0-D3(BJ). It was followed downhill to both sides in PBE0-D3(BJ) too.", "check_against_measurements": "This reaction counts as unchecked, as the check had too few cases like it. A check on 9 measured activation energies (of β-hydride elimination from alkyls of B, Al and Ga, and of the decay of SiH4, Si2H6 and GeH4) missed its marks, as only 5 gave a saddle in PBE0. With ωB97M-V added for such saddles, 9 of the same cases give one, and ωB97M-V is off by a mean of 10 kJ/mol (6.3%), and most on Si2H6, whose saddle lies under its products. Its changes between like molecules are 83% off, and too few are clear for a verdict.", "from_the_separate_reactants_to_the_saddle_without_tunnelling": {"enthalpy_at_298_K_kJ_per_mol": {"ωB97M-V": 178.3, "PBE0-D3(BJ)": 190.9, "r²SCAN-D4": 181.2, "ωB97M(2)": 180.3}, "agreement": "The 4 values agree on its sign. They span 13 kJ/mol, or 7% of ωB97M-V's.", "its_parts_kJ_per_mol": {"ωB97M-V electronic energy": 193.8, "spin–orbit shift": 0.0, "PBE0-D3(BJ) zero-point energy": -12.4, "heating to 298 K": -3.1}, "PBE0-D3(BJ)_entropy_at_298_K_J_per_mol_K": -30, "ωB97M-V_Gibbs_energy_at_1_bar_kJ_per_mol": {"298 K": 187, "500 K": 190, "700 K": 193}, "D3(BJ)_dispersion's_part_of_PBE0's_value_kJ_per_mol": -6.4}, "saddle_in_PBE0-D3(BJ)": {"imaginary_wavenumber_cm⁻¹": 232, "breaking": [{"bond": "C–H", "length_Å": 2.134, "order": 0.1}, {"bond": "Ti–N", "length_Å": 2.413, "order": 0.23}], "forming": [{"bond": "Ti–H", "length_Å": 1.811, "order": 0.6}], "moving_hydrogen's_intrinsic_charge_e": -0.39, "centre's_intrinsic_charge_e": 1.24, "atoms_Å": "Ti 0.000 0.000 0.000; C 3.313 0.961 2.014; C 2.366 -0.195 2.239; N 0.977 0.237 2.194; C 0.139 -0.566 2.736; C -1.297 -0.253 2.968; H 3.146 1.407 1.033; H 3.167 1.733 2.771; H 4.351 0.624 2.063; H 2.520 -0.962 1.469; H 2.576 -0.675 3.202; H 0.500 -1.473 3.236; H -0.264 -1.556 0.888; H -1.909 -1.137 2.793; H -1.412 0.029 4.021; H -1.637 0.571 2.345; C 3.651 -1.238 -1.147; C 2.156 -1.098 -1.392; N 1.583 0.178 -1.012; C 2.173 1.355 -1.606; C 2.004 1.447 -3.116; H 3.915 -1.017 -0.112; H 4.223 -0.564 -1.787; H 3.972 -2.257 -1.373; H 1.957 -1.319 -2.450; H 1.626 -1.881 -0.828; H 3.243 1.412 -1.363; H 1.709 2.229 -1.145; H 0.947 1.476 -3.383; H 2.464 0.600 -3.629; H 2.476 2.357 -3.494; C -3.718 -0.880 -1.572; C -2.493 -1.219 -0.734; N -1.235 -0.722 -1.262; C -0.984 -1.080 -2.639; C -0.905 -2.579 -2.897; H -3.774 0.188 -1.786; H -4.625 -1.170 -1.038; H -3.717 -1.411 -2.526; H -2.448 -2.307 -0.584; H -2.629 -0.799 0.269; H -0.048 -0.612 -2.943; H -1.757 -0.648 -3.291; H -0.644 -2.771 -3.940; H -1.856 -3.077 -2.697; H -0.148 -3.040 -2.260; C -0.574 3.300 2.221; C -0.030 2.830 0.879; N -0.777 1.748 0.263; C -1.990 2.221 -0.377; C -1.781 2.669 -1.816; H -1.635 3.552 2.161; H -0.447 2.522 2.973; H -0.040 4.192 2.560; H 1.005 2.519 1.026; H 0.003 3.685 0.187; H -2.413 3.053 0.201; H -2.746 1.434 -0.355; H -1.020 3.451 -1.877; H -1.450 1.823 -2.421; H -2.704 3.065 -2.246"}}, "rates": {"method": "Transition-state theory for this one path, with no tunnelling or recrossing. It's capped where the step or its reverse would outrun the collisions of hard spheres 5 Å across. It's the forward rate alone, in the high-pressure limit, so a small molecule at a reactor's pressure can be far slower, and a surface far faster. The rates aren't checked against measurements, and an error of 10 kJ/mol changes one 8-fold at 300 °C. The methods share their entropies, whose error can be tenfold too, and isn't in the spread.", "200 °C": {"log10_of_the_rate_per_s": {"ωB97M-V": -8.0, "PBE0-D3(BJ)": -9.4, "r²SCAN-D4": -8.3, "ωB97M(2)": -8.2}, "spread_across_methods_in_powers_of_ten": 1.4, "in_ωB97M-V": {"set_by": "the saddle", "ΔH_kJ_per_mol": 178, "log10_of_the_prefactor_of_exp(−ΔH/RT)_per_s": 11.7}}, "300 °C": {"log10_of_the_rate_per_s": {"ωB97M-V": -4.4, "PBE0-D3(BJ)": -5.5, "r²SCAN-D4": -4.6, "ωB97M(2)": -4.6}, "spread_across_methods_in_powers_of_ten": 1.1, "in_ωB97M-V": {"set_by": "the saddle", "ΔH_kJ_per_mol": 178, "log10_of_the_prefactor_of_exp(−ΔH/RT)_per_s": 11.8}}, "400 °C": {"log10_of_the_rate_per_s": {"ωB97M-V": -1.8, "PBE0-D3(BJ)": -2.8, "r²SCAN-D4": -2.0, "ωB97M(2)": -1.9}, "spread_across_methods_in_powers_of_ten": 1.0, "in_ωB97M-V": {"set_by": "the saddle", "ΔH_kJ_per_mol": 178, "log10_of_the_prefactor_of_exp(−ΔH/RT)_per_s": 12.0}}}, "species": [{"species": "Ti(NEt2)4", "name": "tetrakis(diethylamido)titanium", "formula": "C16H40N4Ti", "spin": "singlet", "starts_relaxed": {"by the learned potential": 104, "by DFT, until clearly higher": 2}, "in_PBE0-D3(BJ)": {"bonds_to_the_centre": [{"ligand": "NEt2", "count": 2, "distances_Å": {"Ti–N": 1.918}, "bond_order": 0.95, "relaxed_force_constant_N_per_m": 285, "ligand's_intrinsic_charge_e": -0.34}, {"ligand": "NEt2", "count": 2, "distances_Å": {"Ti–N": 1.902}, "bond_order": 0.95, "relaxed_force_constant_N_per_m": 295, "ligand's_intrinsic_charge_e": -0.32}], "angles_degrees": {"N–Ti–N": [107, 108, 109, 112]}, "centre's_charge_e": {"intrinsic": 1.32, "Bader": 2.12}, "dipole_moment_D": 0.37, "highest_filled_level_eV": -5.61, "orbital_gap_eV": 5.08, "zero_point_energy_kJ_per_mol": 1457.2, "entropy_at_298_K_J_per_mol_K": 799, "strongest_harmonic_infrared_bands_[cm⁻¹,km/mol]": [[905, 214], [1038, 190], [1225, 176], [3046, 206], [3122, 323]], "atoms_Å": "Ti 0.000 0.000 0.000; C 2.257 0.825 2.154; C 1.518 -0.439 2.549; N 0.357 -0.738 1.734; C -0.447 -1.796 2.317; C -1.344 -1.332 3.457; H 2.619 0.772 1.126; H 1.613 1.701 2.236; H 3.118 0.973 2.809; H 2.218 -1.291 2.529; H 1.211 -0.339 3.599; H 0.211 -2.602 2.679; H -1.067 -2.243 1.537; H -1.913 -2.169 3.868; H -0.770 -0.889 4.272; H -2.053 -0.580 3.102; C 3.493 -1.555 -0.693; C 2.094 -1.367 -1.260; N 1.543 -0.033 -1.111; C 2.240 1.026 -1.799; C 2.138 0.950 -3.316; H 3.515 -1.311 0.370; H 4.226 -0.925 -1.201; H 3.812 -2.592 -0.813; H 2.085 -1.677 -2.315; H 1.420 -2.070 -0.751; H 3.300 1.050 -1.509; H 1.821 1.975 -1.460; H 1.092 0.961 -3.630; H 2.597 0.040 -3.708; H 2.645 1.800 -3.778; C -3.744 -0.296 -1.064; C -2.673 -0.984 -0.229; N -1.363 -1.038 -0.843; C -1.265 -1.848 -2.036; C -1.378 -3.345 -1.777; H -3.439 0.722 -1.310; H -4.685 -0.250 -0.512; H -3.937 -0.828 -1.997; H -3.017 -1.993 0.043; H -2.582 -0.449 0.723; H -0.304 -1.640 -2.509; H -2.027 -1.552 -2.771; H -1.262 -3.906 -2.707; H -2.348 -3.612 -1.352; H -0.605 -3.672 -1.079; C -0.343 3.837 -1.093; C -0.983 2.463 -0.958; N -0.657 1.768 0.272; C -1.049 2.433 1.493; C -2.547 2.670 1.629; H -0.740 4.536 -0.354; H 0.738 3.783 -0.950; H -0.540 4.255 -2.082; H -0.658 1.837 -1.799; H -2.070 2.568 -1.083; H -0.527 3.396 1.596; H -0.713 1.813 2.326; H -2.927 3.341 0.857; H -3.098 1.730 1.556; H -2.772 3.123 2.597"}}, {"species": "TiH(NEt2)3", "name": "tris(diethylamido)hydridotitanium", "formula": "C12H31N3Ti", "spin": "singlet", "starts_relaxed": {"by the learned potential": 56, "by DFT, until clearly higher": 2}, "in_PBE0-D3(BJ)": {"bonds_to_the_centre": [{"ligand": "H", "count": 1, "distances_Å": {"Ti–H": 1.747}, "bond_order": 0.76, "relaxed_force_constant_N_per_m": 148, "ligand's_intrinsic_charge_e": -0.4}, {"ligand": "NEt2", "count": 3, "distances_Å": {"Ti–N": 1.877}, "bond_order": 1.03, "relaxed_force_constant_N_per_m": 323, "ligand's_intrinsic_charge_e": -0.27}], "angles_degrees": {"H–Ti–N": [109], "N–Ti–N": [110]}, "centre's_charge_e": {"intrinsic": 1.2, "Bader": 2.03}, "dipole_moment_D": 2.05, "highest_filled_level_eV": -6.22, "orbital_gap_eV": 5.79, "zero_point_energy_kJ_per_mol": 1108.0, "entropy_at_298_K_J_per_mol_K": 666, "strongest_harmonic_infrared_bands_[cm⁻¹,km/mol]": [[642, 246], [1039, 209], [1621, 363], [3009, 256], [3123, 259]], "atoms_Å": "Ti 0.000 0.000 0.000; H 0.108 -1.565 0.769; C 1.996 3.398 -0.059; C 1.634 2.368 1.002; N 1.494 1.032 0.475; C 2.719 0.332 0.135; C 3.553 -0.089 1.334; H 1.228 3.427 -0.834; H 2.949 3.167 -0.537; H 2.079 4.394 0.382; H 2.383 2.391 1.804; H 0.684 2.651 1.462; H 3.330 0.930 -0.555; H 2.446 -0.574 -0.427; H 2.970 -0.741 1.986; H 3.883 0.772 1.917; H 4.445 -0.629 1.009; C -0.692 -2.428 -2.837; C -1.134 -1.101 -2.242; N -0.044 -0.222 -1.864; C 0.713 0.374 -2.938; C -0.028 1.502 -3.642; H -0.123 -2.286 -3.758; H -1.558 -3.048 -3.077; H -0.065 -2.967 -2.126; H -1.728 -1.312 -1.339; H -1.824 -0.592 -2.931; H 1.005 -0.387 -3.673; H 1.642 0.767 -2.519; H 0.586 1.929 -4.438; H -0.273 2.294 -2.932; H -0.959 1.154 -4.093; C -2.521 3.024 -0.182; C -2.644 1.508 -0.147; N -1.567 0.864 0.566; C -1.597 0.953 2.014; C -2.695 0.130 2.669; H -2.533 3.453 0.822; H -1.585 3.317 -0.662; H -3.349 3.467 -0.740; H -2.645 1.128 -1.172; H -3.614 1.229 0.284; H -1.671 2.001 2.339; H -0.628 0.596 2.396; H -3.687 0.459 2.354; H -2.583 -0.922 2.405; H -2.647 0.224 3.756"}}, {"species": "EtN=CHMe", "name": "N-ethylethanimine", "formula": "C4H9N", "smiles": "CC=NCC", "spin": "singlet"}], "run_times": ["search over shapes, conformers and spins, with the learned potential OrbMol-v2, 3 runs (14 to 61 atoms): 39 to 3,073 s each on 4 vCPUs (AMD EPYC).", "PBE0-D3(BJ) relaxations and vibrations, in the DFT code (61 atoms): 1,151 s on 32 vCPUs (AMD EPYC).", "single points in four functionals, with PBE0's charges and bond orders, in the DFT code, 2 runs (61 atoms): 379 to 461 s each on 32 vCPUs (AMD EPYC).", "PBE0-D3(BJ) relaxations and vibrations, in the DFT code (47 atoms): 1,120 s on 16 vCPUs (AMD EPYC).", "single points in four functionals, with PBE0's charges and bond orders, in the DFT code (47 atoms): 452 s on 16 vCPUs (AMD EPYC).", "PBE0-D3(BJ) relaxations and vibrations, in the DFT code (14 atoms): 23 s on 4 vCPUs (AMD EPYC).", "single points in four functionals, with PBE0's charges and bond orders, in the DFT code (14 atoms): 47 s on 4 vCPUs (AMD EPYC).", "search for the saddle point, with the learned potential OrbMol-v2 (61 atoms): 3,930 s on 4 vCPUs (AMD EPYC).", "PBE0-D3(BJ) saddle search and vibrations, in the DFT code (61 atoms): 1,556 s on 32 vCPUs (AMD EPYC)."]}